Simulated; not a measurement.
{"material": "ZrGe on AlGaN₂(0001)", "family": "contacts to nitride semiconductors", "design": {"semiconductor": "AlGaN2", "face": "(0001)", "contact": "ZrGe"}, "name": "ZrGe on AlGaN₂(0001)", "semiconductor": "AlGaN2", "semiconductor_face": "(0001)", "contact": "ZrGe", "contact_structure": "FeB type", "contact_space_group": "Pnma", "spin": "none, so any magnetic order is left out", "terminating_element": null, "segregated_element": null, "method": "Periodic cells of alternating semiconductor and contact, each with two interfaces and its own orientation of the contact, which takes the strain. The learned potential PET-MAD chose each cell's endings and arrangement. Our DFT code then relaxed all but the semiconductor's middle in r²SCAN (PAW, 480 eV). A barrier joins r²SCAN's Fermi level to the bulk's HSE06 band edges through the electrostatic potential in that middle, with spin–orbit coupling in the valence edge. It is the named face's, and the interface energy is the mean of that face's and the opposite one's. The interface energy is against the bulk semiconductor and the strained contact, whose strain energy is the learned potential's, at the chemical potentials given, which are in the middle of any range that is left free, and against the pure element for any added atoms. That with no reservoir has each cell at the potentials that favour it least, of those that the two crystals allow with the difference between the two mixed elements held as given. A relaxation has settled once its forces are under 0.12 eV/Å and the next step promises under 0.03 eV, or once they are under 0.35 eV/Å and two steps have gained under 0.03 eV.", "check_against_measurements": {"summary": "This method failed its comparison with measurements on such contacts. Against published electron barriers of 13 contacts on GaN and AlN, it was 1.16 eV off (root mean square), though studies of n-type and p-type layers differ by more than that among themselves. Within one study, the difference between two contacts was 1.00 eV off, which is worse than the 0.42 eV of predicting none. AlGaN₂, BN, most compounds and interface energies are unchecked. That comparison came before the search was made to favour stoichiometric faces, and a rerun of most of its cases was still worse than predicting none. The calculated gaps of GaN and AlN are 3.15 and 5.61 eV, against a measured 3.43 (Liu et al., MRS Proceedings) and 6.02 (Physical Review B 82, 075208, 2010). So these values are this method's, and aren't known to be a real contact's.", "properties": {}}, "notes": ["with one cell, the barrier is that of the arrangement found, and another search could give a different one", "across this face the ordered alloy is a stack of pure planes, and each face is tried with only three of its four endings, so which parent compound's layer the contact meets, and a surplus of up to a plane, needn't be a preference", "on this polar face the barrier is rough, as the potential's slope in the semiconductor's middle is followed in a straight line to the face", "every interface is clean and at 0 K; the search lets the outer 3 to 4 Å of each crystal mix, which for a reactive metal can take up most or all of the contact, as that may be only 11 Å thick", "the search is short and can miss the lowest arrangement, and the barriers have no image lowering or band bending", "the k-mesh is shifted to leave out the zone's centre, so states at a band's very edge aren't sampled; a negative barrier means that the Fermi level lies in the band, and its size is rough", "VASP supplied the band edges' small steps from the k-mesh to the true extrema, and the spin–orbit shift", "the two mixed elements' chemical potentials differ as the energies of formation of AlN and GaN do, or as nearly as the contact allows", "in choosing the cells, any more or less N than a stoichiometric face has was priced at whichever end of the semiconductor's range of chemical potentials favours it least", "AlGaN₂ is an ordered crystal, which stands for the alloy with equal parts", "the search could add or remove outer atoms, so the element that meets the contact needn't be the one that usually ends this face"], "electron_barrier_eV": 0.56, "hole_barrier_eV": 3.62, "hse06_band_gap_eV": 4.18, "interface_energy_J_per_m2": 1.11, "interface_energy_with_no_reservoir_J_per_m2": 1.72, "values_are": "means over the cells", "cells_without_a_result": 0, "barrier_standard_error_eV": 0.27, "barrier_standard_error_is": "from the 0.27 eV by which such a contact's cells usually scatter", "chemical_potentials_against_the_elements_eV": {"Al": -2.6, "Ga": -0.65, "N": -0.65, "Zr": -0.88, "Ge": -0.88}, "cells": [{"contact_face": "(001)", "contact_strains_percent": [6.4, 1.4], "area_angstrom2": 60.0, "formula": "Al28Ga33Ge23N64Zr26", "electron_barrier_eV": 0.56, "hole_barrier_eV": 3.62, "interface_energy_J_per_m2": 1.11, "rough_electron_barrier_at_the_opposite_face_eV": 1.87, "k_mesh": [4, 4, 1], "largest_force_eV_per_angstrom": 0.086, "relaxation_settled": true, "thickest_mixed_layer_angstrom": 0.7, "contact_atoms": 49, "contact_atoms_over_3.6_angstrom_from_the_semiconductors": 32, "structure_from_the_learned_potential": {"lattice_angstrom": [[-1.573, 8.172, 0.0], [-6.291, -5.448, 0.0], [0.757, -2.587, 39.642]], "species": ["Ge", "Zr", "Ge", "Zr", "Ge", "Zr", "Zr", "N", "Zr", "Ge", "Ge", "Zr", "N", "N", "N", "N", "N", "N", "N", "Ga", "Ga", "Ga", "Ga", "Ga", "Ga", "Ga", "N", "N", "N", "N", "N", "N", "N", "Al", "Al", "Al", "Al", "Al", "Al", "Al", "N", "N", "N", "N", "N", "N", "N", "Ga", "Ga", "Ga", "Ga", "Ga", "Ga", "Ga", "N", "N", "N", "N", "N", "N", "N", "Al", "Al", "Al", "Al", "Al", "Al", "Al", "N", "N", "N", "N", "N", "N", "N", "Ga", "Ga", "Ga", "Ga", "Ga", "Ga", "Ga", "N", "N", "N", "N", "N", "N", "N", "Al", "Al", "Al", "Al", "Al", "Al", "Al", "N", "N", "N", "N", "N", "N", "N", "Ga", "Ga", "Ga", "Ga", "Ga", "Ga", "Ga", "Al", "Al", "N", "N", "N", "N", "N", "N", "Al", "N", "Al", "Al", "Al", "Al", "Ga", "N", "N", "N", "N", "Ga", "N", "Ga", "Ga", "Ga", "N", "Zr", "N", "Zr", "Ge", "Ge", "Zr", "Zr", "Ge", "Zr", "Ge", "Zr", "Zr", "Zr", "Ge", "Ge", "Ge", "Ge", "Zr", "Zr", "Zr", "Zr", "Ge", "Ge", "Ge", "Ge", "Zr", "Zr", "Zr", "Zr", "Ge", "Ge", "Ge", "Ge", "Zr", "Zr", "Zr", "Zr", "Ge", "Ge"], "cartesian_positions_angstrom": [[-5.394, 2.26, -14.93], [-2.963, 0.594, -14.989], [-4.642, -1.73, -14.916], [-3.885, 4.708, -14.825], [-4.76, -3.866, -13.36], [-0.35, -0.313, -12.979], [-1.108, 2.86, -13.08], [-2.234, 0.882, -13.009], [-4.203, 1.999, -12.409], [-2.78, 5.197, -12.407], [-6.224, 0.018, -12.355], [-3.69, -1.352, -12.226], [-0.032, -0.015, -10.704], [-1.556, 2.732, -10.694], [-4.631, -2.596, -10.55], [-4.689, 2.689, -10.491], [-3.157, 5.419, -10.524], [-3.246, -0.037, -10.504], [-6.342, 0.005, -10.378], [-6.242, -3.614, -10.039], [-6.352, 1.851, -9.872], [-4.744, 4.52, -9.863], [-1.56, -0.88, -9.883], [-3.045, 1.787, -9.81], [-1.582, 4.466, -9.827], [-4.789, -0.875, -9.665], [-6.282, -3.629, -8.003], [-3.119, 1.807, -7.896], [-1.572, -0.91, -7.936], [-6.3, 1.83, -7.915], [-4.718, 4.536, -7.915], [-1.584, 4.526, -7.888], [-4.733, -0.9, -7.784], [-4.716, 2.721, -7.327], [-6.292, -5.428, -7.342], [-1.544, 2.714, -7.314], [-4.728, -2.747, -7.312], [-3.152, 5.444, -7.318], [-3.131, -0.005, -7.285], [-6.32, 0.021, -7.282], [-4.724, -2.736, -5.433], [-6.303, 0.01, -5.412], [-3.139, -0.0, -5.417], [-4.714, 2.722, -5.443], [-0.005, 0.008, -5.454], [-1.565, 2.721, -5.436], [-3.15, 5.451, -5.438], [-6.292, -3.635, -4.748], [-1.58, 4.539, -4.752], [-4.723, -0.911, -4.758], [-6.294, 1.827, -4.755], [-1.566, -0.908, -4.751], [-3.143, 1.818, -4.752], [-4.72, 4.538, -4.756], [-6.291, -3.632, -2.798], [-1.573, 4.54, -2.798], [-4.718, -0.908, -2.798], [-6.291, 1.816, -2.798], [-1.573, -0.908, -2.798], [-3.145, 1.816, -2.798], [-4.718, 4.54, -2.798], [-4.718, -2.724, -2.226], [-6.291, 0.0, -2.226], [-3.145, 0.0, -2.226], [-4.718, 2.724, -2.226], [0.0, 0.0, -2.226], [-1.573, 2.724, -2.226], [-3.145, 5.448, -2.226], [-4.718, -2.724, -0.334], [-6.291, 0.0, -0.334], [-3.145, 0.0, -0.334], [-4.718, 2.724, -0.334], [0.0, 0.0, -0.334], [-1.573, 2.724, -0.334], [-3.145, 5.448, -0.334], [-6.291, -3.632, 0.334], [-1.573, 4.54, 0.334], [-4.718, -0.908, 0.334], [-6.291, 1.816, 0.334], [-1.573, -0.908, 0.334], [-3.145, 1.816, 0.334], [-4.718, 4.54, 0.334], [-6.291, -3.632, 2.3], [-1.573, 4.54, 2.3], [-4.718, -0.908, 2.3], [-6.291, 1.816, 2.3], [-1.573, -0.908, 2.3], [-3.145, 1.816, 2.3], [-4.718, 4.54, 2.3], [-4.718, -2.724, 2.872], [-6.291, 0.0, 2.872], [-3.145, 0.0, 2.872], [-4.718, 2.724, 2.872], [0.0, 0.0, 2.872], [-1.573, 2.724, 2.872], [-3.145, 5.448, 2.872], [-4.718, -2.725, 4.845], [-6.302, 0.008, 4.775], [-3.13, 0.009, 4.769], [-4.716, 2.71, 4.769], [-0.011, -0.014, 4.776], [-1.592, 2.733, 4.774], [-3.134, 5.451, 4.769], [-6.341, -3.655, 5.376], [-1.574, 4.544, 5.442], [-4.711, -0.852, 5.376], [-6.291, 1.825, 5.429], [-1.582, -0.92, 5.445], [-3.149, 1.814, 5.446], [-4.669, 4.512, 5.386], [-4.716, -2.721, 7.47], [-4.711, 2.735, 8.0], [-6.304, -3.637, 7.392], [-4.702, -0.892, 7.386], [-1.589, -0.92, 7.421], [-1.584, 4.54, 7.42], [-4.704, 4.54, 7.398], [-6.276, 1.822, 7.393], [-6.287, 0.001, 7.934], [-3.15, 1.814, 7.417], [-0.0, -0.019, 7.938], [-1.586, 2.721, 7.984], [-3.137, 0.013, 8.013], [-3.157, 5.447, 8.029], [-6.296, 1.847, 10.579], [-6.262, -0.021, 9.797], [-0.007, -0.032, 9.803], [-1.565, 2.714, 9.868], [-3.103, 0.04, 9.919], [-3.095, 1.895, 10.807], [-3.166, 5.432, 9.95], [-1.518, 4.527, 10.539], [-6.442, -3.772, 10.622], [-1.536, -0.915, 10.646], [-4.712, 2.798, 9.876], [-4.712, -0.579, 11.061], [-4.871, -2.706, 11.035], [-4.608, 4.393, 11.218], [-1.087, 0.476, 12.916], [-1.942, 4.472, 13.035], [-6.724, 1.421, 13.282], [-5.813, -2.69, 13.166], [-4.587, -0.278, 13.9], [-3.845, 6.322, 14.118], [-5.307, 3.824, 13.97], [-3.123, 2.101, 13.974], [-7.171, -0.791, 15.638], [-6.386, -4.831, 15.602], [-5.644, 1.647, 15.806], [-4.839, -2.425, 15.773], [-2.889, 6.415, 16.682], [-2.142, 2.322, 16.623], [-4.405, 4.011, 16.785], [-3.623, -0.078, 16.784], [-6.645, 1.463, 18.314], [-5.857, -2.627, 18.308], [-1.854, 4.494, 18.404], [-1.07, 0.419, 18.391], [-5.386, 3.824, 19.363], [-4.604, -0.269, 19.361], [-3.882, 6.233, 19.446], [-3.086, 2.139, 19.454], [-7.164, -0.775, 20.976], [-6.389, -4.831, 20.967], [-5.652, 1.65, 21.036], [-4.858, -2.435, 21.083], [-2.891, 6.413, 21.964], [-2.118, 2.34, 22.032], [-4.412, 3.979, 22.143], [-3.626, -0.053, 22.139], [-6.637, 1.462, 23.573], [-5.842, -2.633, 23.635], [-1.761, 4.464, 23.856], [-1.04, 0.44, 23.791]]}, "structure_relaxed_in_r2scan": {"lattice_angstrom": [[-1.573, 8.172, 0.0], [-6.291, -5.448, 0.0], [0.832, -2.599, 39.559]], "species": ["Ge", "Zr", "Ge", "Zr", "Ge", "Zr", "Zr", "N", "Zr", "Ge", "Ge", "Zr", "N", "N", "N", "N", "N", "N", "N", "Ga", "Ga", "Ga", "Ga", "Ga", "Ga", "Ga", "N", "N", "N", "N", "N", "N", "N", "Al", "Al", "Al", "Al", "Al", "Al", "Al", "N", "N", "N", "N", "N", "N", "N", "Ga", "Ga", "Ga", "Ga", "Ga", "Ga", "Ga", "N", "N", "N", "N", "N", "N", "N", "Al", "Al", "Al", "Al", "Al", "Al", "Al", "N", "N", "N", "N", "N", "N", "N", "Ga", "Ga", "Ga", "Ga", "Ga", "Ga", "Ga", "N", "N", "N", "N", "N", "N", "N", "Al", "Al", "Al", "Al", "Al", "Al", "Al", "N", "N", "N", "N", "N", "N", "N", "Ga", "Ga", "Ga", "Ga", "Ga", "Ga", "Ga", "Al", "Al", "N", "N", "N", "N", "N", "N", "Al", "N", "Al", "Al", "Al", "Al", "Ga", "N", "N", "N", "N", "Ga", "N", "Ga", "Ga", "Ga", "N", "Zr", "N", "Zr", "Ge", "Ge", "Zr", "Zr", "Ge", "Zr", "Ge", "Zr", "Zr", "Zr", "Ge", "Ge", "Ge", "Ge", "Zr", "Zr", "Zr", "Zr", "Ge", "Ge", "Ge", "Ge", "Zr", "Zr", "Zr", "Zr", "Ge", "Ge", "Ge", "Ge", "Zr", "Zr", "Zr", "Zr", "Ge", "Ge"], "cartesian_positions_angstrom": [[-5.45, 2.332, -14.989], [-3.098, 0.658, -15.015], [-4.641, -1.742, -14.934], [-3.91, 4.69, -14.851], [-4.764, -3.84, -13.29], [-0.419, -0.261, -13.008], [-1.19, 2.8, -13.094], [-2.368, 0.803, -13.003], [-4.293, 1.997, -12.444], [-2.68, 5.267, -12.465], [-6.261, 0.012, -12.328], [-3.636, -1.245, -12.267], [-0.036, -0.005, -10.66], [-1.556, 2.731, -10.668], [-4.625, -2.598, -10.523], [-4.69, 2.689, -10.484], [-3.128, 5.422, -10.533], [-3.233, -0.042, -10.449], [-6.328, -0.001, -10.336], [-6.234, -3.604, -10.06], [-6.351, 1.855, -9.882], [-4.73, 4.531, -9.894], [-1.555, -0.89, -9.886], [-3.048, 1.79, -9.833], [-1.582, 4.466, -9.823], [-4.775, -0.894, -9.662], [-6.283, -3.626, -7.969], [-3.12, 1.81, -7.885], [-1.568, -0.913, -7.906], [-6.297, 1.833, -7.892], [-4.711, 4.537, -7.904], [-1.584, 4.525, -7.863], [-4.731, -0.901, -7.761], [-4.712, 2.724, -7.338], [-6.29, -5.426, -7.347], [-1.545, 2.713, -7.32], [-4.723, -2.748, -7.323], [-3.152, 5.443, -7.321], [-3.13, -0.003, -7.298], [-6.317, 0.022, -7.293], [-4.719, -2.736, -5.419], [-6.301, 0.009, -5.401], [-3.136, 0.001, -5.407], [-4.711, 2.72, -5.431], [-0.002, 0.006, -5.437], [-1.564, 2.72, -5.42], [-3.148, 5.45, -5.421], [-6.289, -3.636, -4.759], [-1.577, 4.538, -4.763], [-4.72, -0.911, -4.774], [-6.292, 1.826, -4.767], [-1.565, -0.908, -4.762], [-3.141, 1.817, -4.764], [-4.717, 4.536, -4.766], [-6.291, -3.632, -2.798], [-1.573, 4.54, -2.798], [-4.718, -0.908, -2.798], [-6.291, 1.816, -2.798], [-1.573, -0.908, -2.798], [-3.145, 1.816, -2.798], [-4.718, 4.54, -2.798], [-4.718, -2.724, -2.226], [-6.291, 0.0, -2.226], [-3.145, 0.0, -2.226], [-4.718, 2.724, -2.226], [0.0, 0.0, -2.226], [-1.573, 2.724, -2.226], [-3.145, 5.448, -2.226], [-4.718, -2.724, -0.334], [-6.291, 0.0, -0.334], [-3.145, 0.0, -0.334], [-4.718, 2.724, -0.334], [0.0, 0.0, -0.334], [-1.573, 2.724, -0.334], [-3.145, 5.448, -0.334], [-6.291, -3.632, 0.334], [-1.573, 4.54, 0.334], [-4.718, -0.908, 0.334], [-6.291, 1.816, 0.334], [-1.573, -0.908, 0.334], [-3.145, 1.816, 0.334], [-4.718, 4.54, 0.334], [-6.291, -3.632, 2.3], [-1.573, 4.54, 2.3], [-4.718, -0.908, 2.3], [-6.291, 1.816, 2.3], [-1.573, -0.908, 2.3], [-3.145, 1.816, 2.3], [-4.718, 4.54, 2.3], [-4.718, -2.724, 2.872], [-6.291, 0.0, 2.872], [-3.145, 0.0, 2.872], [-4.718, 2.724, 2.872], [0.0, 0.0, 2.872], [-1.573, 2.724, 2.872], [-3.145, 5.448, 2.872], [-4.72, -2.73, 4.8], [-6.299, -0.002, 4.771], [-3.138, 0.003, 4.763], [-4.717, 2.715, 4.765], [-0.009, -0.012, 4.771], [-1.586, 2.724, 4.769], [-3.143, 5.445, 4.765], [-6.324, -3.648, 5.399], [-1.581, 4.536, 5.446], [-4.712, -0.88, 5.397], [-6.29, 1.818, 5.434], [-1.584, -0.921, 5.447], [-3.152, 1.81, 5.452], [-4.692, 4.52, 5.408], [-4.725, -2.726, 7.635], [-4.721, 2.718, 8.025], [-6.302, -3.638, 7.394], [-4.705, -0.908, 7.383], [-1.588, -0.924, 7.4], [-1.594, 4.53, 7.403], [-4.721, 4.537, 7.399], [-6.284, 1.811, 7.381], [-6.298, -0.01, 7.948], [-3.158, 1.807, 7.405], [-0.005, -0.032, 7.96], [-1.6, 2.714, 8.008], [-3.133, 0.006, 8.033], [-3.157, 5.447, 8.036], [-6.304, 1.846, 10.615], [-6.266, -0.042, 9.786], [-0.018, -0.05, 9.807], [-1.587, 2.704, 9.871], [-3.097, 0.017, 9.909], [-3.115, 1.896, 10.852], [-3.167, 5.424, 9.925], [-1.513, 4.52, 10.57], [-6.468, -3.798, 10.648], [-1.543, -0.943, 10.712], [-4.729, 2.78, 9.88], [-4.713, -0.547, 11.046], [-4.871, -2.69, 10.968], [-4.606, 4.442, 11.178], [-1.062, 0.486, 12.962], [-1.902, 4.472, 13.03], [-6.701, 1.427, 13.26], [-5.777, -2.68, 13.12], [-4.591, -0.272, 13.906], [-3.825, 6.333, 14.043], [-5.303, 3.824, 13.913], [-3.116, 2.116, 13.918], [-7.108, -0.741, 15.631], [-6.344, -4.761, 15.582], [-5.605, 1.721, 15.796], [-4.798, -2.376, 15.744], [-2.856, 6.475, 16.59], [-2.106, 2.365, 16.554], [-4.349, 4.07, 16.732], [-3.576, -0.013, 16.742], [-6.629, 1.501, 18.267], [-5.844, -2.566, 18.262], [-1.834, 4.556, 18.372], [-1.043, 0.488, 18.349], [-5.378, 3.892, 19.292], [-4.587, -0.213, 19.298], [-3.863, 6.289, 19.345], [-3.092, 2.19, 19.367], [-7.106, -0.721, 20.925], [-6.321, -4.777, 20.918], [-5.609, 1.689, 20.949], [-4.798, -2.384, 21.003], [-2.856, 6.458, 21.867], [-2.052, 2.379, 21.942], [-4.352, 4.013, 22.024], [-3.574, 0.003, 22.01], [-6.596, 1.488, 23.475], [-5.772, -2.622, 23.547], [-1.749, 4.491, 23.776], [-1.002, 0.443, 23.731]]}}], "notes_on_the_results": {"notes": ["the search could add or remove atoms at the chemical potentials given, as if from a reservoir, and the interface energy includes what that gained; had the two crystals been their only source, with pure elements left over or the alloy's proportions shifted, the same cells would give 1.72 J/m², or less if those elements reacted in turn"]}, "run_times": ["structure search with the learned potential PET-MAD (174 atoms): 837 s on 16 vCPUs (AMD EPYC).", "r²SCAN relaxation in our DFT code (174 atoms): 334 s on 16 vCPUs (AMD EPYC).", "r²SCAN single point in our DFT code (174 atoms): 946 s on 16 vCPUs (AMD EPYC)."]}